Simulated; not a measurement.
{"series": "Core levels of the products of the adsorption of the compounds MF6 on Mo(110), with half a layer of O in threefold hollows (2×1)", "what_changes": "the central atom M", "about": "These values are gathered from the members' own records, and the series may have further members that aren't given here. A pair of members is compared in the methods that have both. The methods disagree on it if two put it in opposite orders, each by more than any stated margin, and it's otherwise too close to tell if one is within that margin. Signs are counted likewise. A percentage is null where the mean size is within the margin. Agreement between methods doesn't show that they're right.", "quantities": [{"quantity": "shift of the named atom's line from the free molecule's, in eV", "methods_and_checks": ["Plane-wave PAW DFT in VASP 6.6.1, as the difference of total energies with and without a core hole, corrected on a surface for the hole's periodic images. Each functional takes the same structure, which r²SCAN+rVV10 in our DFT code relaxed, mostly from a learned potential's proposal. Each element's binding energies are tied to one measured line, so the functionals' agreement on their size shows little, and it's their changes between members that test them. The runs have a frozen core, and on our test molecules r²SCAN's 2p shifts of Al, Si, P and S were on average 6 to 7% larger than all-electron PySCF's, by up to 0.6 eV, and some metals' were off by as large a share or more. A small shift whose initial- and final-state parts nearly cancel can be off by a larger one. A member with unlike atoms of an element gives the sort that its note names. Unless the quantity names an element, that atom can be of another element from one member to the next, as the one that binds comes first. Outside metals each face has its own zero, its vacuum level, so a change of binding energy between faces includes that of their potentials, and spectra wouldn't show it as it stands. Members can differ in their site and coverage, and their own records have the known errors."], "members": [{"member": "SF6", "note": "2p3/2 of S in F3S, bonded to 3 F, and to O of the surface; counted from free SF6's S bonded to 6 F; its sort is unchecked against measurements", "r²SCAN": -6.78, "RPBE": -6.73, "PBEsol": -6.5}, {"member": "MoF6", "note": "3d5/2 of Mo in F4Mo, bonded to 4 F, and to 2 O of the surface; counted from free MoF6's Mo bonded to 6 F; its sort is unchecked against measurements", "r²SCAN": -7.95, "RPBE": -7.58, "PBEsol": -7.32}], "agreement": {"margin": 0.1, "all methods": {"on_each_member's_sign": {"agree": 2, "disagree": 0}, "on_each_pair's_order": {"agree": 1, "disagree": 0}}, "RPBE against r²SCAN": {"on_each_member's_sign": {"agree": 2, "disagree": 0}, "on_each_pair's_order": {"agree": 1, "disagree": 0}, "mean_difference": 0.21, "mean_absolute_difference_as_percent_of_the_mean_size": 2.9, "mean_absolute_difference_in_changes_between_members_as_percent_of_their_mean_size": 27.4}, "PBEsol against r²SCAN": {"on_each_member's_sign": {"agree": 2, "disagree": 0}, "on_each_pair's_order": {"agree": 1, "disagree": 0}, "mean_difference": 0.455, "mean_absolute_difference_as_percent_of_the_mean_size": 6.2, "mean_absolute_difference_in_changes_between_members_as_percent_of_their_mean_size": 29.9}}}, {"quantity": "F 1s binding energy from the Fermi level, in eV", "methods_and_checks": ["Plane-wave PAW DFT in VASP 6.6.1, as the difference of total energies with and without a core hole, corrected on a surface for the hole's periodic images. Each functional takes the same structure, which r²SCAN+rVV10 in our DFT code relaxed, mostly from a learned potential's proposal. Each element's binding energies are tied to one measured line, so the functionals' agreement on their size shows little, and it's their changes between members that test them. The runs have a frozen core, and on our test molecules r²SCAN's 2p shifts of Al, Si, P and S were on average 6 to 7% larger than all-electron PySCF's, by up to 0.6 eV, and some metals' were off by as large a share or more. A small shift whose initial- and final-state parts nearly cancel can be off by a larger one. A member with unlike atoms of an element gives the sort that its note names. Unless the quantity names an element, that atom can be of another element from one member to the next, as the one that binds comes first. Outside metals each face has its own zero, its vacuum level, so a change of binding energy between faces includes that of their potentials, and spectra wouldn't show it as it stands. Members can differ in their site and coverage, and their own records have the known errors."], "members": [{"member": "SF6", "note": "1s of F, bonded to 3 Mo of the surface; its sort is unchecked against measurements", "r²SCAN": 684.52, "RPBE": 684.47, "PBEsol": 684.61}, {"member": "MoF6", "note": "1s of F, bonded to 3 Mo of the surface; its sort is unchecked against measurements", "r²SCAN": 684.57, "RPBE": 684.51, "PBEsol": 684.67}], "agreement": {"margin": 0.1, "all methods": {"on_each_member's_sign": {"agree": 2, "disagree": 0}, "on_each_pair's_order": {"agree": 0, "disagree": 0, "too_close_to_tell": 1}}, "RPBE against r²SCAN": {"on_each_member's_sign": {"agree": 2, "disagree": 0}, "on_each_pair's_order": {"agree": 0, "disagree": 0, "too_close_to_tell": 1}, "mean_difference": -0.055, "mean_absolute_difference_as_percent_of_the_mean_size": 0.0, "mean_absolute_difference_in_changes_between_members_as_percent_of_their_mean_size": null}, "PBEsol against r²SCAN": {"on_each_member's_sign": {"agree": 2, "disagree": 0}, "on_each_pair's_order": {"agree": 0, "disagree": 0, "too_close_to_tell": 1}, "mean_difference": 0.095, "mean_absolute_difference_as_percent_of_the_mean_size": 0.0, "mean_absolute_difference_in_changes_between_members_as_percent_of_their_mean_size": null}}}, {"quantity": "shift from the substrate's own line, of a surface atom that the species has changed, in eV", "methods_and_checks": ["Plane-wave PAW DFT in VASP 6.6.1, as the difference of total energies with and without a core hole, corrected on a surface for the hole's periodic images. Each functional takes the same structure, which r²SCAN+rVV10 in our DFT code relaxed, mostly from a learned potential's proposal. Each element's binding energies are tied to one measured line, so the functionals' agreement on their size shows little, and it's their changes between members that test them. The runs have a frozen core, and on our test molecules r²SCAN's 2p shifts of Al, Si, P and S were on average 6 to 7% larger than all-electron PySCF's, by up to 0.6 eV, and some metals' were off by as large a share or more. A small shift whose initial- and final-state parts nearly cancel can be off by a larger one. A member with unlike atoms of an element gives the sort that its note names. Unless the quantity names an element, that atom can be of another element from one member to the next, as the one that binds comes first. Outside metals each face has its own zero, its vacuum level, so a change of binding energy between faces includes that of their potentials, and spectra wouldn't show it as it stands. Members can differ in their site and coverage, and their own records have the known errors."], "members": [{"member": "SF6", "note": "3d5/2 of surface Mo bonded to O and 10 Mo, and to F of the species; its sort is unchecked against measurements", "r²SCAN": 0.44, "RPBE": 0.38, "PBEsol": 0.38}, {"member": "MoF6", "note": "3d5/2 of surface Mo bonded to 10 Mo, and to F of the species; its sort is unchecked against measurements", "r²SCAN": 0.18, "RPBE": 0.14, "PBEsol": 0.14}], "agreement": {"margin": 0.1, "all methods": {"on_each_member's_sign": {"agree": 2, "disagree": 0}, "on_each_pair's_order": {"agree": 1, "disagree": 0}}, "RPBE against r²SCAN": {"on_each_member's_sign": {"agree": 2, "disagree": 0}, "on_each_pair's_order": {"agree": 1, "disagree": 0}, "mean_difference": -0.05, "mean_absolute_difference_as_percent_of_the_mean_size": 16.1, "mean_absolute_difference_in_changes_between_members_as_percent_of_their_mean_size": 7.7}, "PBEsol against r²SCAN": {"on_each_member's_sign": {"agree": 2, "disagree": 0}, "on_each_pair's_order": {"agree": 1, "disagree": 0}, "mean_difference": -0.05, "mean_absolute_difference_as_percent_of_the_mean_size": 16.1, "mean_absolute_difference_in_changes_between_members_as_percent_of_their_mean_size": 7.7}}}]}